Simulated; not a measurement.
{"material": "amorphous Al₅₆B₂₂Y₂₂ oxide", "family": "silicate glasses and oxynitrides", "design": {"base": "Al", "second": "Y", "second_percent": 22, "third": "B", "third_percent": 22, "fourth": null, "fourth_percent": 0, "nitrogen": 0}, "nominal_atomic_percent": {"Al": 22.4, "B": 8.8, "O": 60.0, "Y": 8.8}, "method": "The learned potential PET-MAD-S 1.6 cooled 6 melts of about 100 atoms (starting temperature 3800 to 4200 K) at 100 to 120 K/ps, with its pressure corrected to DFT's, to 45% of their starting temperature, and then to 300 K in a few ps. r²SCAN+rVV10 then relaxed each glass's atoms and volume at 0 K. Springs kept the hot anions from pairing. So fast a quench leaves more disorder than a real glass has, and the composition may really crystallise or unmix. VASP then calculated the cells in r²SCAN+rVV10 at one k-point, without spin. A learned potential proposes how the ions follow a strain or a field, and directions in which it slides are pinned. That can leave one cell's modulus a fifth too high. The moduli are Voigt's averages, an upper bound. Neighbours are counted within 1.32 times the cation's usual distance to its three nearest anions, and their means are over the cations. The mean bond length averages each kind of bond's median. The formation energy is from the elements' crystals and molecules, with no correction. The electrons' responses are plain r²SCAN's. The spectrum is of independent electrons on a finer mesh, with the empty bands raised by HSE06's shift. Tauc's line is fitted where α is 30,000 to 200,000 per cm, and no gap is given where it ends well below the cells' lowest transitions. The index is at 633 nm, from ε∞ in a finite field, with that spectrum's dispersion.", "check_against_measurements": {"summary": "Against measurements on dense films and bulk glasses of oxides and oxynitrides, this method's mean error, and its root-mean-square error in a change, were: density 1% low and 5% (45 cases); Young's modulus 18% low and 21% (29 cases); index 1% high and 3% (34 cases); dielectric constant κ 3% low and 37% (76 cases); Tauc gap 13% low and 23% (31 cases, and 1 with no value). Over amorphous materials of all sorts, they were 1% high and 2% for 50 bond lengths, and 1% high and 13% for 53 coordination numbers. No formation energy or thermal conductivity was compared.", "properties": {"density": {"bar": "met", "least_change_taken_as_resolved": "12%"}, "Young's modulus": {"bar": "missed, with an error in a change of 21% (23% among films), against a bar of 11% and 64% for predicting no change", "least_change_taken_as_resolved": "26%"}, "refractive index": {"bar": "missed, with an error in a change of 4.1% among films, against a bar of 3.5% and 19% for predicting no change", "least_change_taken_as_resolved": "7%"}, "dielectric constant κ": {"bar": "missed, with an error in a change of 37% (45% among films), against a bar of 15% and 90% for predicting no change", "least_change_taken_as_resolved": "57%"}, "Tauc gap": {"bar": "missed, with an error in a change of 23%, against a bar of 9% and 39% for predicting no change", "least_change_taken_as_resolved": "26%"}, "mean bond length": {"bar": "missed, with an error in a change of 2.7% among films, against a bar of 2% and 22% for predicting no change", "least_change_taken_as_resolved": "4%"}, "mean coordination number": {"bar": "missed, with an error in a change of 13% (15% among films), against a bar of 10% and 69% for predicting no change", "least_change_taken_as_resolved": "17%"}}}, "density_g_per_cm3": {"mean": 3.548, "standard_error": 0.044, "cells": 6}, "youngs_modulus_gpa": {"mean": 116.317, "standard_error": 6.576, "cells": 5}, "refractive_index": {"mean": 1.727, "standard_error": 0.011, "cells": 4}, "static_dielectric_constant": {"mean": 9.898, "standard_error": 0.364, "cells": 4}, "tauc_gap_ev": {"mean": 6.098, "standard_error": 0.073, "cells": 4}, "mean_coordination": {"mean": 4.692, "standard_error": 0.053, "cells": 6}, "mean_bond_length_angstrom": {"mean": 1.907, "standard_error": 0.006, "cells": 6}, "formation_energy_ev_per_atom": {"mean": -3.236, "standard_error": 0.008, "cells": 6}, "neighbours": {"Al": {"O": {"number": 4.478, "median_distance_angstrom": 1.794}}, "B": {"O": {"number": 3.113, "median_distance_angstrom": 1.382}}, "O": {"Al": {"number": 1.667, "median_distance_angstrom": 1.794}, "B": {"number": 0.458, "median_distance_angstrom": 1.382}, "Y": {"number": 1.003, "median_distance_angstrom": 2.334}}, "Y": {"O": {"number": 6.811, "median_distance_angstrom": 2.334}}}, "spectrum": {"note": "Near and below the gap it includes the defect states that so fast a quench leaves.", "photon_energy_ev": [5.1, 5.6, 6.1, 6.6, 7.1, 7.6, 8.1, 8.6, 9.1], "epsilon_2": [0.0, 0.01, 0.041, 0.142, 0.36, 0.81, 1.353, 1.886, 2.448]}, "notes_on_the_results": {"remarks": ["Cell 6 gave no elastic constants. They came out unstable, which this method's noise can cause.", "HSE06's highest filled and lowest empty levels at Γ, which may be a defect's, lie 5.87, 5.40, 5.48, 5.50 eV apart in the cells. It puts the six levels on each side of the gap 1.18 eV further apart, on average, than r²SCAN does.", "Tauc's line is fitted to the cells' mean r²SCAN spectrum of independent electrons, raised by that much, where α is 30,000 to 200,000 cm⁻¹. α first reaches 10,000 cm⁻¹ at 6.35 eV and 100,000 cm⁻¹ at 7.35 eV.", "The cells' own indices are 1.751, 1.738, 1.706, 1.713, and those cells' mean density is 3.534 g/cm³."]}, "run_times": ["melt and quench on the learned potential PET-MAD-S 1.6, 6 runs (100 atoms): 3,457 to 5,034 s each on 4 vCPUs (Intel Xeon).", "r²SCAN+rVV10 relaxation in VASP, 6 runs (100 atoms): 209 to 569 s each on 16 vCPUs (AMD EPYC, Intel Xeon).", "r²SCAN response to a field in VASP, 4 runs (100 atoms): 578 to 1,322 s each on 16 vCPUs (AMD EPYC, Intel Xeon).", "r²SCAN+rVV10 force constants in VASP, 4 runs (100 atoms): 313 to 445 s each on 16 vCPUs (AMD EPYC, Intel Xeon).", "r²SCAN+rVV10 elastic constants in VASP, 5 runs (100 atoms): 629 to 952 s each on 16 vCPUs (AMD EPYC, Intel Xeon).", "HSE06 levels in VASP, 4 runs (100 atoms): 170 to 250 s each on 16 vCPUs (AMD EPYC).", "r²SCAN optical spectrum in VASP, 4 runs (100 atoms): 518 to 638 s each on 16 vCPUs (AMD EPYC).", "r²SCAN+rVV10 elastic constants in VASP, with no result: 555 s on 16 vCPUs (AMD EPYC)."]}